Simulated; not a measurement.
{"formula": "Li3MnPtO6", "space_group": "C2", "property": "altermagnetism and spin splitting", "method": {"name": "r²SCAN", "program": "dft", "known_error": "Its classing of a given order agreed with a second analysis for all 137 antiferromagnets in our tests, so it is as sure as the calculated order and structure."}, "notes": ["The values leave out spin–orbit coupling.", "The remaining notes are on the crystal's structure and ground state.", "With spin–orbit coupling a gap in r²SCAN is usually too narrow, so it needn't be nearer the real one than the gap without.", "r²SCAN can choose the wrong magnetic order, or give one to a crystal that really has none."], "caution": "The crystal's structure or ground state is in some doubt; see the notes after the results.", "structure": {"cell": {"a": 5.032, "b": 8.742, "c": 5.112, "beta": 109.42}, "sites": [["Li", "2a", 0, 0, 0], ["Li", "2a", 0, 0.3247, 0], ["Li", "2b", 0, 0.8357, 0.5], ["Mn", "2b", 0, 0.1824, 0.5], ["Pt", "2b", 0, 0.5149, 0.5], ["O", "4c", 0.2162, 0.3441, 0.7267], ["O", "4c", 0.2317, 0.1746, 0.2784], ["O", "4c", 0.2344, 0.0233, 0.7086]], "relaxed_in": "r²SCAN", "starting_structure": "a calculated one from the Open Quantum Materials Database"}, "values": {"is_altermagnet": false, "largest_spin_moment_within_a_sphere_μB": 2.45}, "ground_state": {"method": "r²SCAN", "program": "dft", "energy_above_hull_meV_per_atom": 82, "magnetic_order": "antiferromagnetic"}, "notes_on_the_results": {"notes": ["In the calculated order, spins are opposed in 2/3 of the Mn–Mn pairs at 5.04 Å and in all at 5.11 Å. The real crystal's pattern can be another.", "It isn't an altermagnet, since a translation takes one spin's atoms to the other's, which makes the two spins' bands the same at every k-point. None of the orders that were searched is one.", "The remaining notes are on the crystal's structure and ground state.", "Without a U, the gap in r²SCAN of a compound with moments on an open d shell can be several times too narrow."]}}